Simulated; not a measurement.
{"formula": "LaGaO3", "space_group": "Pnma", "property": "the electronic and static permittivities, Born charges and optical vibrations at Γ", "method": {"name": "the dielectric response, starting from the crystal as relaxed in HSE06+D3", "program": "our DFT code", "run_in": "HSE06+D3", "by_quantity": ["birefringence: HSE06+D3, of the electrons alone, at long wavelengths; in size", "refractive index: HSE06+D3, of the electrons alone, at long wavelengths"], "in_general": "Perturbation theory gives the electronic permittivity and, except in most magnets, the Born charges. Where it can't take the ground state's functional, another stands in. Harmonic vibrations give the ions' part. Against measurements, r²SCAN's electronic permittivity was typically 5% off (HSE06's 2%), at worst 31% high or 66% low, and the top frequency 3%. Across 120 crystals, r²SCAN's static permittivity was typically 4% off below 20, and 21% above. Our DFT code gives the electrons' response and force constants. A repeat uses VASP. Our own scripts take slopes where runs give only forces or Berry phases, impose symmetry and sum rules, find the modes, and apply Gonze and Lee's formulas.", "caveats": ["Our DFT code calculated the response to a field and the vibrations at Γ by perturbation theory in HSE06+D3, for the relaxed crystal. The force constants come from a coarser k-mesh than usual, and are corrected by the change that r²SCAN shows between the two. The field's k-mesh was a little too coarse. So the response is corrected by two thirds of the change that r²SCAN shows from that mesh to a converged one, since HSE06's electronic permittivity changed by about that share in our tests."]}, "structure": {"cell": {"a": 5.448, "b": 7.701, "c": 5.469}, "sites": [["La", "4c", 0.0224, 0.25, 0.4944], ["Ga", "4a", 0, 0, 0], ["O", "4c", -0.0092, 0.25, 0.9294], ["O", "8d", 0.2249, 0.5378, 0.7255]], "relaxed_in": "HSE06+D3", "starting_structure": "a measured one from the Crystallography Open Database"}, "values": {"electronic_permittivity": 4.35, "static_permittivity": 23.9, "refractive_index": 2.086, "birefringence": 0.033, "lowest_optical_vibration_at_Γ_in_cm⁻¹": 71, "highest_vibration_at_Γ_without_the_longitudinal_shift_in_cm⁻¹": 746, "highest_vibration_at_Γ_with_the_longitudinal_shift_in_cm⁻¹": 746}, "notes_on_the_results": {"notes": ["Our DFT code calculated the response to a field and the vibrations at Γ by perturbation theory in HSE06+D3, for the relaxed crystal. The force constants come from a coarser k-mesh than usual, and are corrected by the change that r²SCAN shows between the two. The field's k-mesh was a little too coarse. So the response is corrected by two thirds of the change that r²SCAN shows from that mesh to a converged one, since HSE06's electronic permittivity changed by about that share in our tests. Uncorrected, its mean is 4.34.", "Electronic permittivity ε∞, with the ions held: 4.32 along a, 4.30 along b and 4.44 along c, with a mean of 4.35. Well below the gap and above the vibrations, the mean gives a refractive index of 2.086, and the birefringence is 0.033.", "Born charges in e, as means over directions: La +4.26, Ga +3.33, O1 −2.53 (principal values −2.70, −2.67 and −2.23), O2 −2.53.", "Static permittivity, with the ions free and the cell held: 26.9 along a, 22.5 along b and 22.1 along c, with a mean of 23.9. Of the 19.5 that the ions add to the mean, 3.46 comes from the vibration at 159 cm⁻¹ (kinetic energy 45% La, 28% Ga and 27% O), 2.29 from that at 278 cm⁻¹ (51% O and 49% Ga) and 2.17 from that at 294 cm⁻¹ (63% O and 37% Ga). The lowest vibration that adds 0.1 or more is at 129 cm⁻¹ (77% La and 19% Ga), and adds 0.62. The polar vibrations' mean frequency, weighted by what each adds and taken over inverse squares, is 208 cm⁻¹.", "Optical vibrations at Γ, without the longitudinal shift, run from 71 to 746 cm⁻¹, and number 57. The lowest one's kinetic energy is 77% La and 23% O, and the highest one's 100% O. With the field that a long polar wave brings, the polar vibrations reach 692 cm⁻¹ at most, so the highest frequency is still the 746 of one that isn't polar."]}, "run_times": {"this_calculation": ["Our DFT code, HSE06+D3 DFPT Γ-point phonons with their ground state (20 atoms, 3×3×3 k-mesh): 16 min on 16 vCPUs (AMD EPYC).", "Our DFT code, r²SCAN DFPT Γ-point phonons with their ground state, 2 runs (20 atoms): 68 s (3×3×3 k-mesh) and 2.0 min (36 k-points) on 16 vCPUs (AMD EPYC).", "Our DFT code, HSE06 single point (20 atoms, 18 k-points): 55 s on 16 vCPUs (AMD EPYC).", "Our DFT code, HSE06 DFPT permittivity and Born charges with their ground state (20 atoms, 18 k-points): 8.9 min on 16 vCPUs (Intel Xeon).", "Our DFT code, r²SCAN DFPT permittivity and Born charges with their ground state, 2 runs (20 atoms): 29 s (18 k-points) and 2.5 min (36 k-points, 144-point k-mesh for the field's response in a reduced basis) on 16 vCPUs (AMD EPYC).", "Together these used 8.5 vCPU-hours."]}}